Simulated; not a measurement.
{"formula": "CrAu12Zn3", "space_group": "P4/mmm", "property": "magnetic ground state among collinear orders", "method": {"name": "r²SCAN", "program": "dft", "known_error": "On metals of V to Ni other than oxides and halides in our tests, it told rightly whether a magnet has a net moment or is an antiferromagnet in 82 of 96, made strong magnets' net moments 14% too large on average, and gave moments to 13 of 22 that have no magnetic order. Its competing phases and elements may have used any of our builds. Put on one zero, their energies agreed within 0.13 meV per atom in nine of ten, but about one magnetic run in fifty ended in another state."}, "notes": ["The moments are spins alone, and a site's is that within a sphere whose radius is about 0.4 of its atom's shortest bond.", "A label such as Au1 counts that element's sites, in the structure's order.", "The values with spin–orbit coupling rest on a further run, with no atom moved and the spins started along c. All the others leave it out.", "The polarisation is averaged over about 0.1 eV.", "Moments that are too large can reverse the polarisation's sign, as they do in iron.", "r²SCAN puts the magnetic metals Cr, Fe and Co too low in energy beside many of their compounds, so one that has been made can seem unstable, most of all where that element is among its competing phases.", "In our tests r²SCAN made most magnetic metals' net moments too large, a few by over half. A weak moment can be several times too large, and even a large one may not be real."], "caution": "Some of these results are doubtful; see the notes after them.", "structure": {"cell": {"a": 4.06, "c": 16.272}, "sites": [["Cr", "1a", 0, 0, 0], ["Au", "1c", 0.5, 0.5, 0], ["Au", "1d", 0.5, 0.5, 0.5], ["Au", "2h", 0.5, 0.5, 0.2515], ["Au", "4i", 0, 0.5, 0.1266], ["Au", "4i", 0, 0.5, 0.3756], ["Zn", "1b", 0, 0, 0.5], ["Zn", "2g", 0, 0, 0.25]], "relaxed_in": "r²SCAN", "starting_structure": "a calculated one from the Alexandria database"}, "values": {"magnetic_order": "ferromagnetic", "kind_of_order_is_decided_in_this_method": false, "net_moment_μB_per_formula_unit": 4.53, "magnetisation_T": 0.2, "site_moments_μB": {"Cr": 3.89, "Au1": 0.08, "Au4": 0.05}, "spin_polarisation_at_fermi_level_percent": 4, "with_spin_orbit": {"sizes_of_spin_moments_μB": {"Cr": 3.88}, "net_spin_moment_μB_per_formula_unit": 4.61}, "without_it_on_the_same_k_points": {"sizes_of_spin_moments_μB": {"Cr": 3.9}, "net_spin_moment_μB_per_formula_unit": 4.61}, "list_of_orders": [{"order": "parallel spins", "energy_meV_per_magnetic_atom": 0}, {"order": "spins opposed in none of the Cr–Cr pairs at 4.09 Å and all at 16.07 Å", "energy_meV_per_magnetic_atom": 7.2}, {"order": "spins opposed in all of the Cr–Cr pairs at 4.09 Å and none at 16.07 Å", "energy_meV_per_magnetic_atom": 19.5}, {"order": "spins opposed in 1/4 of the Cr–Cr pairs at 4.09 Å and none at 16.07 Å", "energy_meV_per_magnetic_atom": 22}]}, "ground_state": {"method": "r²SCAN", "program": "dft", "energy_above_hull_meV_per_atom": 31}, "notes_on_the_results": {"notes": ["By their coarse meshes of k-points, the list's energies can be several meV off.", "The magnetic order is undecided, since the lowest states are too close to rank with confidence. One of them has opposed spins and no net moment, and the values are for another.", "This is the lowest state found from seven collinear starts. The list's distances and energies, per Cr, are from rougher runs with fewer k-points, on the structure relaxed from parallel spins. With the two compared states relaxed and with the full k-points, the best other state lies 1.1 meV per Cr higher. The list leaves out further states, from +23 up."]}}